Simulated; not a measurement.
{"formula": "VO", "space_group": "Pmmn", "property": "orbital make-up of the electronic states", "method": {"name": "r²SCAN+U (U = 1 eV on V), with Löwdin's projections of the states", "program": "our DFT code", "known_error": "In our tests on eleven compounds of Cr to Ni, VASP's U, which acts on other orbitals than our DFT code's, gave the d states 1 to 9 points more of the valence edge, in one made the lowest empty state another band's, and moved the d states' centre up by up to 0.4 eV and the anion's p down by up to 0.6 in the five where those were compared, while another choice of orbitals often changes a share by 10 to 60% of itself."}, "notes": ["Our DFT code projects the states on free atoms' orbitals, made orthogonal by Löwdin's method, and our own script averages over energy, so counts and shares are approximate.", "A shell's centre is the mean energy of the middle 80% of its filled states, over all its element's atoms, and its marks are the means around their 10% and 90% points. Its count includes its share of the bonds, so a formally empty shell has one too.", "What a shell has below the lowest energy that is counted, as in the 2s bands of N, O and F, is left out, so its count can be short.", "Energies are from the valence-band top, and states are counted down to −12 eV. A shell may have gaps between its marks, so its centre is a mean and needn't be a level. Weight in a distant band can pull a mark far out, and the centre too.", "The U lowers the filled states of the shell that it acts on and raises the empty ones, so these figures depend on its size.", "The shares of the highest filled and the lowest empty state are means over any states that are degenerate with them. Those within 0.3 eV can differ, since a flatter band nearby can outweigh that state.", "The rest of the states lies in shells that aren't named, such as most elements' outer s, or in no orbital, as between the atoms. Most metals' empty p shells aren't projected on, so their neighbours' counts and shares take in part of that weight.", "The remaining notes are on the crystal's structure and ground state.", "A non-collinear magnetic order, of which none was calculated, may be lower.", "In our tests on oxides, the gap in r²SCAN with a U missed measured ones by 0.5 eV on average, and was about as often too wide as too narrow.", "r²SCAN+U can choose the wrong magnetic order, or give one to a crystal that really has none."], "caution": "The crystal's structure or ground state is in some doubt; see the notes after the results.", "structure": {"origin_choice": 2, "cell": {"a": 3.149, "b": 4.299, "c": 2.958}, "sites": [["V", "2a", 0.25, 0.25, 0.2146], ["O", "2b", 0.25, 0.75, 0.2818]], "relaxed_in": "r²SCAN+U (U = 1 eV on V)", "starting_structure": "a calculated one from the Materials Project"}, "values": {"filled_shells": {"V 3d": {"electrons_per_atom": 3.6, "centre_eV": -1.62, "lower_mark_eV": -6.2, "upper_mark_eV": -0.2}, "O 2p": {"electrons_per_atom": 5.1, "centre_eV": -5.77, "lower_mark_eV": -7.2, "upper_mark_eV": -3.8}}, "shares_within_0.3_eV_of_the_valence_band_top_percent": {"V 3d": 89, "O 2p": 10, "the rest": 1}, "shares_within_0.3_eV_of_the_conduction_band_bottom_percent": {"V 3d": 87, "O 2p": 2, "the rest": 11}, "shares_of_the_highest_filled_state_percent": {"V 3d": 84, "O 2p": 15, "the rest": 1}, "shares_of_the_lowest_empty_state_percent": {"V 3d": 73, "O 2p": 1, "the rest": 26}}, "ground_state": {"method": "r²SCAN+U", "program": "our DFT code", "energy_above_hull_meV_per_atom": 0, "magnetic_order": "antiferromagnetic"}, "notes_on_the_results": {"notes": ["The remaining notes are on the crystal's structure and ground state.", "The crystal's relaxation began in space group C2/m with 4 atoms in the primitive cell, and ended within 0.03 Å of the higher symmetry of space group Pmmn.", "The lowest calculated mixture of competing phases rests on the fitted energy of V, with which that metal's compounds are usually off by 0.1 eV for each of its atoms, and seldom by over 0.3. Alloys and other metal-rich compounds of V are left out in r²SCAN+U, and one of them might lower the mixture."]}, "run_times": {"this_property": ["Our DFT code, r²SCAN+U single point with density of states (16 atoms, 5×5×5 k-mesh, 1,210-point k-mesh for the density of states, spin-polarised): 34 s on 16 vCPUs (AMD EPYC)."]}}